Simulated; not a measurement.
{"formula": "C6H6AgLiN4", "space_group": "P2_1/c", "property": "band gap under pressure", "method": {"name": "r²SCAN+rVV10, from cells of slightly less and more volume with the shape and atoms relaxed, at 0 K", "program": "dft", "known_error": "In our tests of r²SCAN on nine mostly stiff crystals without moments, the gap's dE/d ln V was on average 1.0 eV from the measured one and its dE/dP 7 meV per GPa, though a soft crystal's error per GPa can be many times that."}, "notes": ["Its molecules, chains or layers are only weakly bound to one another, so the modulus, and any slope per GPa, is rough.", "The remaining notes are on the crystal's structure and ground state.", "The gap in r²SCAN+rVV10 is typically 20 to 30% too narrow, by our tests."], "caution": "The crystal's structure or ground state is in some doubt; see the notes after the results.", "structure": {"cell": {"a": 7.579, "b": 17.57, "c": 6.66, "beta": 93.02}, "sites": [["Li", "4e", 0.0784, 0.0824, 0.2389], ["Ag", "4e", 0.5221, 0.7168, 0.4002], ["C", "4e", 0.1085, 0.6766, 0.7928], ["C", "4e", 0.1081, 0.5948, 0.8038], ["C", "4e", 0.3048, 0.65, 0.3358], ["C", "4e", 0.3174, 0.0604, 0.866], ["C", "4e", 0.3033, 0.2032, 0.4876], ["C", "4e", 0.4218, 0.0331, 0.7068], ["N", "4e", 0.1099, 0.5294, 0.8121], ["N", "4e", 0.1722, 0.6177, 0.3064], ["N", "4e", 0.2338, 0.0823, 0.9937], ["N", "4e", 0.21, 0.1564, 0.4193], ["H", "4e", 0.111, 0.7002, 0.9441], ["H", "4e", 0.0104, 0.1963, 0.7913], ["H", "4e", 0.2246, 0.6956, 0.7162], ["H", "4e", 0.3326, 0.0114, 0.5861], ["H", "4e", 0.5093, 0.5124, 0.2627], ["H", "4e", 0.5006, 0.5798, 0.8507]], "relaxed_in": "r²SCAN+rVV10", "starting_structure": "a measured one from the Crystallography Open Database"}, "values": {"gap_slope_with_pressure_meV_per_GPa": -242, "gap_slope_with_log_volume_eV": 2.52, "least_direct_gap_slope_with_log_volume_eV": 2.52, "hydrostatic_bulk_modulus_GPa": 10.4}, "ground_state": {"method": "r²SCAN+rVV10", "program": "dft", "energy_above_hull_meV_per_atom": 265, "band_gap_eV": 3.55, "magnetic_order": "none"}, "notes_on_the_results": {"notes": ["With 2% less and more volume (steps of 0.02 in ln V), and the shape and atoms relaxed, the pressure changes by +0.22 and −0.19 GPa, which is a bulk modulus of 10.4 GPa. Each 1% of volume changes a by 0.09%, b by 0.17% and c by 0.74%, and the angles too.", "The r²SCAN+rVV10 gap changes by −52 meV when squeezed and by +49 meV when stretched, so dE/d ln V is 2.52 eV and dE/dP is −241.9 meV per GPa.", "The least direct gap changes by −52 meV when squeezed and by +49 meV when stretched, so its dE/d ln V is 2.52 eV and its dE/dP is −241.7 meV per GPa.", "The remaining notes are on the crystal's structure and ground state.", "The crystal's relaxation moved far from the starting structure.", "Its volume ends 12% smaller and its cell's c ends 10% shorter than in the measured structure from which it began. The calculation leaves out thermal and zero-point expansion."]}, "run_times": {"this_property": ["r²SCAN+rVV10 relaxation in a fixed cell, 9 runs (72 atoms, 56 k-points): from 24 s (1 step) to 3.5 min (6 steps) on 16 vCPUs, summing to 12 min.", "r²SCAN+rVV10 single point with band energies, 3 runs (72 atoms, 12 k-points, bands at 46 k-points): 20 to 22 s each on 16 vCPUs (AMD EPYC), summing to 63 s.", "Together these used 3.6 vCPU-hours."]}}